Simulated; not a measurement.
{"formula": "La4InSnN", "space_group": "Cmcm", "property": "Mössbauer parameters", "of": {"nucleus": "119Sn"}, "method": {"name": "r²SCAN", "program": "dft", "known_error": "In our tests its isomer shifts missed 27 measured ones by 0.12 mm/s on average, and its splittings were typically a quarter off, and too large for tin(II)."}, "notes": ["The parameters are for atoms at rest. Velocities are for the γ ray of 23.87 keV. The splitting has the sign of eQVzz, for the excited level's tabulated quadrupole moment Q of −132 mb (Stone, IAEA, INDC(NDS)-0833, 2021).", "The isomer shift is against CaSnO₃ or SnO₂, from the density at the nucleus by a straight line that is fitted to the measured shifts of 27 sites. How well it ranks similar crystals hasn't been tested.", "Spin–orbit coupling is left out, which can move the gradients at and beside In and Sn. In our tests it moved some heavy elements' by next to nothing, and Bi's in Bi₂Se₃ by over half."], "values": {"sites": {"Sn": {"isomer_shift_mm_per_s": 1.84, "quadrupole_splitting_mm_per_s": 0.59, "Vzz_1e21_V_per_m2": -6.98, "asymmetry": 0.32, "Vzz_axis": "along b (towards a neighbouring La)"}}}, "structure": {"cell": {"a": 7.047, "b": 17.24, "c": 7.057}, "sites": [["La", "4c", 0, 0.0771, 0.25], ["La", "4c", 0, 0.4141, 0.25], ["La", "8d", 0.25, 0.25, 0], ["In", "4c", 0, 0.6119, 0.25], ["Sn", "4c", 0, 0.8891, 0.25], ["N", "4c", 0, 0.2672, 0.25]], "relaxed_in": "r²SCAN", "starting_structure": "a calculated one from the Alexandria database"}, "ground_state": {"method": "r²SCAN", "program": "dft", "energy_above_hull_meV_per_atom": 65, "magnetic_order": "none"}, "notes_on_the_results": {"notes": ["By Löwdin's projections, Sn's valence shell holds 1.40 s and 3.26 p electrons, of which the p orbital along the axis of Vzz holds 1.11 electrons, and the two across it 1.08 each on average. These counts move charge from anions to cations, so they compare only between sites with like neighbours, and to about 0.03 electron. In our tests an imbalance of under 0.2 electron followed the gradient poorly. In a few test crystals an s electron was worth about +3.6 mm/s of shift, and a p electron −0.4."]}, "run_times": {"this_property": ["r²SCAN single point with electric field gradients, 2 runs (14 atoms): 14 s (200 k-points) and 28 s (480 k-points) on 16 vCPUs (Intel Xeon).", "r²SCAN single point (14 atoms, 200 k-points): 21 s on 16 vCPUs (Intel Xeon).", "Together these used 17 vCPU-minutes."]}}